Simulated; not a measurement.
{"formula": "Ca2BiVO6", "space_group": "Cmc2_1", "property": "doping limits", "method": {"name": "r²SCAN supercells of the charged native defects, at one k-point, corrected for their size, and set against HSE06's band edges", "program": "VASP 6.6.1, with our DFT code for the band edges and the permittivity, and pydefect 0.10.1 for the correction", "known_error": "Where two crystals' limits differed by 0.75 eV or more, the one with the lower value had reached the higher measured carrier density in 26 of 26 p-type pairs, mostly against three oxides, and 36 of 47 n-type ones, and in wide gaps the limits can be too hopeful by 0.7 eV or more."}, "notes": ["The limits are from vacancies of Ca, Bi, V and O; the vacancy of a whole VO₄ ion; interstitial Ca, Bi, V and O; the antisites O on Ca, O on V, O on Bi, Ca on O, V on O, V on Ca, V on Bi, Bi on O, Bi on Ca, Ca on V, Ca on Bi and Bi on V. Of the sites of O, only three were calculated. Net charges are in brackets, with any spin. With its electrons paired, each is taken at its usual charges, or, if it has none, at growing charges of both signs, up to one that is too great for it, and beyond 4 only as far as its ions' full charges lead. Unpaired electrons are tried where one of those states has a level for them. A listed state needn't be the defect's stable one anywhere in the gap, and at a high charge may include carriers that the host traps beside it. No molecular ion was calculated as an interstitial. The supercell has 80 atoms, and its images lie 10.5 Å apart. There, at one mean-value k-point, away from Γ, VASP relaxed 183 defect structures with PBEsol, and then, with r²SCAN, each defect's best at each charge that it held. A relaxation stops, often at its first step in the second functional, once it is predicted to gain under 4 meV more in the first or 8 meV in the second, and that gain is counted. One that runs out of steps may have up to 50 meV left. The size correction (after Kumagai and Oba) uses a static permittivity of 9.9 to 15.7 by axis.", "A limit is the Fermi level at which the first of these native defects costs nothing, and says nothing of whether a dopant dissolves or is shallow."], "caution": "Some of these results are doubtful; see the notes after them.", "structure": {"cell": {"a": 8.877, "b": 11.937, "c": 5.545}, "sites": [["Ca", "8b", 0.1965, 0.1064, 0], ["Bi", "4a", 0, 0.4099, 0.0139], ["V", "4a", 0, 0.1836, 0.4523], ["O", "4a", 0, 0.0534, 0.3216], ["O", "4a", 0, 0.1825, 0.7621], ["O", "8b", 0.1525, 0.496, 0.7532], ["O", "8b", 0.1559, 0.2475, 0.3343]], "relaxed_in": "r²SCAN", "starting_structure": "a calculated one from the Materials Project"}, "values": {"host_band_gap_eV": 4.2, "p_type_limit_above_valence_band_eV": null, "n_type_limit_below_conduction_band_eV": 0.93, "growth_for_these_limits": "the best for each doping", "are_only_lower_bounds": true}, "ground_state": {"method": "r²SCAN", "program": "our DFT code", "energy_above_hull_meV_per_atom": 0, "magnetic_order": "none"}, "notes_on_the_results": {"notes": ["Aligned by the mean electrostatic potential, HSE06's valence-band top lies 0.43 eV below r²SCAN's, and its conduction-band bottom 0.55 eV above r²SCAN's, whose gap is 3.22 eV with the supercell's settings. These values leave out spin–orbit coupling, which hardly changes the ground state's gap. HSE06 can make a gap this wide too narrow, and both limits too hopeful. In our tests the limits were up to 0.7 eV too hopeful in main-group oxides and nitrides, and the gaps fell shortest in salts, while those of titanates and a tantalate were about right. The chemical potentials are bounded by the crystal's competing phases, calculated in our DFT code with r²SCAN at 0 K, and by O₂ at 1000 K and 1 bar, with free energies from CODATA and the NIST-JANAF tables. Any lower form of its own formula is ignored.", "p-type limit: not settled, since a calculation gave no energy for V on Bi (2+), which might pin first. The structures that did settle put it at 0.56 eV or more, counted from the valence-band top into the gap. With the Fermi level at that value, the O vacancy (2+) costs nothing. This is with chemical potentials, counted from the elements at 0 K, of −5.34 eV for Ca, −2.10 eV for Bi, −7.66 eV for V and −1.10 eV for O, in equilibrium with O₂ gas at 1000 K and 1 bar, solid Ca₁₀V₆O₂₅ from the Materials Project and solid CaO from the Materials Project.", "In that growth, with the Fermi level at the valence-band top, the formation energies, in the order in which the donors would pin it, are −1.13 eV for the O vacancy (2+), −0.33 eV for Bi on Ca (+), −0.95 eV for the VO₄ vacancy (3+), −0.09 eV for Ca on O (4+), 0.38 eV for V on Ca (3+), 1.78 eV for interstitial V (5+), 0.74 eV for interstitial Ca (2+), 2.68 eV for V on O (7+), 2.05 eV for Bi on O (5+), 3.00 eV for V on O (6+, spin 1/2), 2.20 eV for interstitial V (4+, spin 1/2), 1.67 eV for interstitial Bi (3+), 1.70 eV for Ca on O (3+, spin 1/2), 1.21 eV for V on Ca (2+, spin 1/2), 2.57 eV for Bi on O (4+, spin 1/2), 3.52 eV for V on O (5+, spin 1), 2.67 eV for Bi on O (3+), 3.91 eV for V on O (4+, spin 1/2), 2.65 eV for Ca on O (2+), 3.03 eV for interstitial Bi (2+, spin 1/2), 4.60 eV for O on V (3+), 5.24 eV for V on O (3+, spin 1), 7.39 eV for O on Ca (4+), 4.44 eV for O on V (2+, spin 1/2), 4.49 eV for Bi on O (2+, spin 1/2), 4.97 eV for O on Ca (2+), 5.12 eV for O on Bi (2+, spin 1/2), 3.15 eV for interstitial Ca (+, spin 1/2), 6.99 eV for V on O (2+, spin 1/2), 5.20 eV for Ca on O (+, spin 1/2), 5.52 eV for O on V (+), 5.58 eV for O on Bi (+), 5.80 eV for O on Ca (+, spin 1/2), 6.09 eV for Bi on O (+) and 9.11 eV for V on O (+, spin 1). Where a defect costs more at a greater charge, by these energies it never takes that charge with the Fermi level in the gap. For a lower form of O on Ca (4+) and a lower form of Bi on O (5+) there is only a rough estimate from PBEsol, by which each would pin the Fermi level later. Around the O vacancy (2+), its 2 nearest Bi (at first 2.20 to 2.23 Å away) move about 0.3 Å outwards, and its 2 nearest Ca (at first 2.29 to 2.32 Å away) move about 0.2 Å outwards.", "n-type limit: 0.93 eV, counted from the conduction-band bottom into the gap. With the Fermi level there, the Ca vacancy (2−) and Ca on Bi (−) cost nothing. This is in the growth that favours n-type doping most, with chemical potentials, counted from the elements at 0 K, of −4.52 eV for Ca, 0.00 eV for Bi, −4.02 eV for V and −2.33 eV for O, in equilibrium with elemental Bi and solid CaBiVO₅ from the Materials Project.", "In that growth, with the Fermi level at the conduction-band bottom, the formation energies, in the order in which the acceptors would pin it, are −1.85 eV for the Ca vacancy (2−), −0.93 eV for Ca on Bi (−), −1.66 eV for interstitial O (2−), −2.93 eV for O on Ca (4−), −1.95 eV for O on Bi (5−), −0.89 eV for the Bi vacancy (3−), −0.59 eV for Ca on V (3−), −0.79 eV for the V vacancy (5−), −0.27 eV for Bi on V (2−), −0.30 eV for O on Ca (3−, spin 1/2), 0.81 eV for O on V (5−), 0.70 eV for the V vacancy (4−, spin 1/2), 2.07 eV for O on V (4−, spin 1/2), 1.43 eV for the Bi vacancy (2−, spin 1/2), 1.45 eV for O on Ca (2−), 2.33 eV for O on Bi (3−), 1.72 eV for Ca on V (2−, spin 1/2), 1.01 eV for interstitial O (−, spin 1/2), 1.37 eV for the Ca vacancy (−, spin 1/2), 4.12 eV for O on V (3−), 1.47 eV for Bi on V (−, spin 1/2), 3.95 eV for O on Bi (2−, spin 1/2), 6.86 eV for V on O (3−, spin 1), 6.01 eV for O on V (2−, spin 1/2), 6.54 eV for V on O (2−, spin 3/2), 4.67 eV for Bi on O (−), 5.07 eV for O on Ca (−, spin 1/2), 5.86 eV for O on Bi (−), 7.05 eV for V on O (−, spin 1) and 8.50 eV for O on V (−). Where a defect costs more at a greater charge, by these energies it never takes that charge with the Fermi level in the gap. For O on Bi (4−) and a lower form of V on O (−, spin 1) there is only a rough estimate from PBEsol, by which each would pin the Fermi level later. Around the Ca vacancy (2−), its 7 nearest O (at first 2.29 to 2.77 Å away) move about 0.2 Å outwards.", "Interstitial Bi (5+), interstitial Bi (4+), O on Ca (3+), O on V (4+), O on Bi (3+), Bi on Ca (3+) and Bi on Ca (2+) are left out, since each doesn't hold that charge here, and takes electrons from the valence band or from distant atoms. O on V (7−), O on V (6−), Ca on O (2−), Ca on O (−), Ca on Bi (2−), Bi on O (3−) and Bi on O (2−) are left out, since each doesn't hold that charge here, and gives electrons to the conduction band or to distant atoms. Whether a defect holds a charge was tested only in PBEsol or r²SCAN, so a state that is left out might be held with the Fermi level between r²SCAN's band edge and HSE06's. One of the runs for each of O on V (5−) and O on Bi (5−) gave no usable energy, so a cheaper form may have been missed. A hole or an electron in a wide orbital that is made of a band's own states is taken to move with that band's edge from r²SCAN to HSE06. The formation energies above include that change, which is 0.43 eV for O on Ca (+, spin 1/2) and 0.43 eV for O on Ca (−, spin 1/2).", "A self-trapped electron in the perfect crystal, which isn't counted here, costs nothing with the Fermi level 0.94 eV below the conduction-band bottom, so by this method it pins the Fermi level there first.", "The remaining notes are on the crystal's structure and ground state.", "Without spin–orbit coupling, a wide gap in r²SCAN of an oxide of Bi is typically within about 10% of the measured edge of absorption."]}, "run_times": {"this_property": ["Our DFT code, r²SCAN single point (20 atoms, 36 k-points): 10 s on 4 vCPUs (AMD EPYC 9R45).", "Our DFT code, HSE06 single point with band energies (20 atoms, 36 k-points, bands at 4 k-points): 1.8 min on 16 vCPUs (AMD EPYC).", "Our DFT code, r²SCAN single point with band energies (20 atoms, 64 k-points, bands at 4 k-points): 21 s on 4 vCPUs (Intel Xeon 6975P-C).", "Our DFT code, r²SCAN DFPT Γ-point phonons, permittivity and Born charges with their ground state (20 atoms, 36 k-points, further k-points of its own for the field's response): 6 s on one H100 GPU.", "pydefect, finite-size charge corrections, 255 runs: 2 to 4 s each on 4 vCPUs, summing to 10 min.", "Its runs, timed or not, include those on the perfect crystal, and any on an element, but not those behind its hull of competing phases."]}}